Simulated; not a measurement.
{"formula": "Ru2CrGe", "space_group": "Fm-3m", "property": "pair of antisites", "of": {"defect": "Cr and Ge on each other's sites", "charge": 0}, "method": {"name": "r²SCAN supercell, relaxed in a fixed cell", "program": "dft", "known_error": "It wasn't checked against measurement; in our tests larger cells changed it by up to 0.52 eV, and may change it by more where the two atoms aren't neighbours or leave their sites."}, "notes": ["Two nearby atoms of unlike elements, from among Cr, Ge and Ru, were exchanged in an antiferromagnetic supercell of 80 atoms that repeats every 11.2 Å, and all atoms were relaxed in the fixed cell.", "This functional tends to spread holes that may really be localised, with a distortion and a deep level, and no starting structure was made to localise a single one.", "Only the neutral defect was calculated, though in a crystal with a gap a charged one may cost less.", "The remaining notes are on the crystal's structure and ground state.", "r²SCAN can choose the wrong magnetic order, or give one to a crystal that really has none."], "caution": "The crystal's structure or ground state is in some doubt; see the notes after the results.", "values": {"energy_to_exchange_two_nearby_atoms_eV": 1.79}, "structure": {"cell": {"a": 5.964}, "sites": [["Ru", "8c", 0.25, 0.25, 0.25], ["Cr", "4a", 0, 0, 0], ["Ge", "4b", 0.5, 0.5, 0.5]], "relaxed_in": "r²SCAN", "starting_structure": "a calculated one from the Materials Project"}, "ground_state": {"method": "r²SCAN", "program": "dft", "energy_above_hull_meV_per_atom": 0, "magnetic_order": "antiferromagnetic"}, "notes_on_the_results": {"notes": ["The cheapest pair is Cr–Ge (2.98 Å), whose exchange takes 1.79 eV.", "The mean distance to the atoms that were nearest to each site goes from 2.58 to 2.56 Å with Ge on Cr's site (8 Ru) and from 2.58 to 2.59 Å with Cr on Ge's site (8 Ru).", "The exchanged atoms' moments: Cr +2.4 μB, against +2.3 on its own site. Each is counted in a sphere whose size follows the atom's shortest bond, so part of a change can come from that. It has a net moment of 0.06 μB. The crystal's gap in r²SCAN is 0.13 eV, and the swap leaves 3.0 holes in the valence band or near it. Electrons or holes crowd the band of so small a cell, and an estimate of that, 0.12 eV, has been taken off the energy. Even so, the swap's energy can lie 0.5 eV from a lone one's.", "A learned potential (PET-OMat) gave DFT its first guesses, and found no other low minimum by pushing the atoms around this pair, leaving aside any in which it goes back. Also relaxed: Cr–Ru (2.58 Å), 0.75 eV higher. A further pair was relaxed only with that potential, which puts Ge–Ru (2.58 Å) higher, though it can misrank them.", "The remaining notes are on the crystal's structure and ground state.", "Calculated moments can open a gap as narrow as this crystal's in one that is really a metal, as r²SCAN's do in TaSe₂, though a real gap may also be wider."]}, "run_times": {"this_property": ["The learned potential PET-OMat, relaxations of a supercell with an antisite pair (80 atoms, 3 defect positions): 27 s on 16 vCPUs (AMD EPYC).", "r²SCAN relaxation in a fixed cell, 3 runs (80 atoms, 2×2×2 k-mesh, spin-polarised): from 2.2 min to 3.1 min (both of those: 4 steps) on 16 vCPUs (Intel Xeon), summing to 8.1 min.", "r²SCAN single point, 6 runs (80 atoms, spin-polarised): from 90 s (2×2×2 k-mesh) to 6.4 min (45 k-points) on 16 vCPUs (Intel Xeon), summing to 21 min.", "r²SCAN single point, 2 runs (16 atoms, spin-polarised): 26 s (40 k-points) and 71 s (225 k-points) on 4 vCPUs (Intel Xeon).", "Together these used 8.1 vCPU-hours.", "Its runs, timed or not, include those on the perfect crystal."]}}